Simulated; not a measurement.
{"formula": "V6O5F19", "space_group": "P1", "property": "Bader charges", "method": {"name": "r²SCAN+U+rVV10 (U = 1 eV on V), with Bader's analysis of the density", "program": "our DFT code", "known_error": "In our tests on over 100 crystals, our DFT code's and VASP's mean charges of an element differed by 0.01 e in the median, and by about 0.3 e at most, in perchlorates, where our DFT code's match a calculation with all the electrons."}, "notes": ["Sites are numbered by element in the order of the structure's list, and are given only where an element's atoms differ by 0.05 e or more.", "A Bader charge is not an oxidation state: in a salt it's usually smaller, and in an alloy it also counts how the atoms share the space.", "Our own script averages the atoms' charges, and gives any maximum of the density on a bond between two like atoms of a non-metal or metalloid to those atoms.", "The remaining notes are on the crystal's structure and ground state.", "In our tests on five chlorides and bromides, the gap in r²SCAN with a U was up to 1.5 eV too narrow. We have tested no fluoride, whose gap may be several eV too narrow.", "r²SCAN+U+rVV10 can choose the wrong magnetic order, or give one to a crystal that really has none.", "A U can give moments to a compound with one d electron that really has none, as it does the metal SrVO₃, and VO₂, whose ions really pair."], "caution": "The crystal's structure or ground state is in some doubt; see the notes after the results.", "values": {"mean_charges_e": {"V": 2.47, "O": -0.75, "F": -0.58}, "charges_of_unlike_sites_e": {"V1": 2.49, "V2": 2.5, "V3": 2.47, "V4": 2.5, "V5": 2.42, "V6": 2.47, "O1": -0.78, "O2": -0.77, "O3": -0.7, "O4": -0.8, "O5": -0.7, "F1": -0.53, "F2": -0.56, "F3": -0.54, "F4": -0.66, "F5": -0.67, "F6": -0.55, "F7": -0.53, "F8": -0.55, "F9": -0.55, "F10": -0.54, "F11": -0.55, "F12": -0.63, "F13": -0.66, "F14": -0.67, "F15": -0.6, "F16": -0.65, "F17": -0.54, "F18": -0.55, "F19": -0.54}, "mean_basin_volumes_Å3": {"V": 6.4, "O": 13.8, "F": 13.8}}, "structure": {"cell": {"a": 5.007, "b": 5.42, "c": 13.782, "alpha": 81.55, "beta": 89.82, "gamma": 88.21}, "sites": [["V", "1a", 0, 0, 0], ["V", "1a", 0.0191, 0.6458, 0.6656], ["V", "1a", 0.4177, 0.7084, 0.3292], ["V", "1a", 0.4635, 0.4941, 0.001], ["V", "1a", 0.5025, 0.1129, 0.6732], ["V", "1a", 0.9305, 0.1926, 0.3438], ["O", "1a", 0.1703, 0.2457, 0.9712], ["O", "1a", 0.1835, 0.8944, 0.6381], ["O", "1a", 0.1774, 0.5584, 0.2975], ["O", "1a", 0.2846, 0.7458, 0.97], ["O", "1a", 0.7756, 0.9461, 0.3757], ["F", "1a", 0.0935, 0.5513, 0.7883], ["F", "1a", 0.0961, 0.239, 0.4503], ["F", "1a", 0.0969, 0.888, 0.1195], ["F", "1a", 0.2556, 0.0399, 0.3024], ["F", "1a", 0.2931, 0.4172, 0.6361], ["F", "1a", 0.3527, 0.0658, 0.7872], ["F", "1a", 0.356, 0.3914, 0.1193], ["F", "1a", 0.3556, 0.7256, 0.4523], ["F", "1a", 0.5857, 0.1072, 0.5517], ["F", "1a", 0.586, 0.4303, 0.889], ["F", "1a", 0.6045, 0.7788, 0.2228], ["F", "1a", 0.6889, 0.1206, 0.0397], ["F", "1a", 0.6999, 0.7953, 0.7069], ["F", "1a", 0.6601, 0.4334, 0.3716], ["F", "1a", 0.765, 0.6124, 0.0382], ["F", "1a", 0.7876, 0.2823, 0.7042], ["F", "1a", 0.8589, 0.6111, 0.5573], ["F", "1a", 0.8651, 0.9407, 0.89], ["F", "1a", 0.8501, 0.2766, 0.2209]], "relaxed_in": "r²SCAN+U+rVV10 (U = 1 eV on V)", "starting_structure": "a calculated one from the Materials Project"}, "ground_state": {"method": "r²SCAN+U+rVV10", "program": "our DFT code", "energy_above_hull_meV_per_atom": 25, "magnetic_order": "antiferromagnetic"}, "notes_on_the_results": {"notes": ["The remaining notes are on the crystal's structure and ground state.", "The crystal's relaxation moved far from the starting structure.", "Started from a learned potential's guess instead, DFT relaxes the crystal into another form, with space group P1 and 11.94 Å³ per atom, which is 7 meV per atom lower.", "Another structure of this formula, one from the Materials Project in space group P1 too but with its atoms arranged differently, lies 10 meV per atom below the crystal."]}, "run_times": {"this_property": ["Our DFT code, r²SCAN+U+rVV10 single point with Bader charges (60 atoms, 60 k-points, spin-polarised): 6.8 min on 16 vCPUs (Intel Xeon)."]}}